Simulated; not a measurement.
{"formula": "Sr4CaF10", "space_group": "I4/m", "property": "Seebeck coefficient against doping and temperature", "of": {"carriers": "holes"}, "method": {"name": "Boltzmann equation at a constant relaxation time, on HSE06's bands with spin–orbit coupling, as our own script fitted them to its levels and r²SCAN's", "program": "The DFT code and BoltzTraP2 26.3.1", "known_error": "In our only tests with gaps over 1 eV in r²SCAN, on three oxides and TiCoSb, whose gaps reach 2.2 eV, it fell short of all 14 measured coefficients, typically by a third."}, "notes": ["BoltzTraP2 interpolated the bands from 105 k-points that symmetry leaves distinct, and misses further points near the edges by about 4 meV.", "Each mass is that of one parabolic band with as many holes and the same conductivity or Seebeck coefficient.", "The values without an axis are for grains of all orientations side by side.", "While one sign of carrier conducts, the coefficient depends on how the relaxation time changes with energy, and not on its length. The second set of values has scattering in proportion to the density of states, which in doped crystals missed measurements by more, nearly always falling short, and sometimes had the wrong sign.", "Doping only moves the Fermi level in the static crystal's bands, which is crude at 10²¹ per cm³. Phonon drag and polarons are left out, and whether the crystal can be so doped or so heated isn't calculated.", "The remaining notes are on the crystal's structure and ground state.", "The gap of a halide in r²SCAN is typically 25 to 35% too narrow, by our tests."], "caution": "Some of these results are doubtful; see the notes after them.", "values": {"net_doping_per_cm3": [1e+18, 1e+19, 1e+20, 1e+21], "seebeck_coefficient_microvolt_per_K": {"300 K": [764, 566, 370, 187], "600 K": [883, 685, 487, 293], "900 K": [944, 746, 548, 351]}, "seebeck_coefficient_with_scattering_by_density_of_states_microvolt_per_K": {"300 K": [689, 491, 293, 105], "600 K": [803, 605, 407, 212], "900 K": [877, 679, 481, 286]}, "seebeck_coefficient_by_axis_microvolt_per_K": {"a": {"300 K": [746, 547, 350, 164], "600 K": [862, 664, 466, 273], "900 K": [931, 733, 535, 339]}, "c": {"300 K": [785, 587, 391, 210], "600 K": [899, 701, 503, 308], "900 K": [953, 755, 557, 360]}}, "conductivity_over_relaxation_time_1e18_per_ohm_m_s": {"300 K": [0.0065, 0.065, 0.64, 5.4], "600 K": [0.0031, 0.031, 0.3, 2.9], "900 K": [0.0021, 0.021, 0.21, 2.1]}, "conductivity_over_relaxation_time_by_axis_1e18_per_ohm_m_s": {"a": {"300 K": [0.0051, 0.051, 0.5, 4.0], "600 K": [0.002, 0.02, 0.2, 1.9], "900 K": [0.0013, 0.013, 0.13, 1.3]}, "c": {"300 K": [0.0093, 0.093, 0.91, 8.1], "600 K": [0.0051, 0.051, 0.51, 4.9], "900 K": [0.0038, 0.038, 0.38, 3.7]}}, "fermi_level_below_the_valence_band_top_eV": {"300 K": [-0.17, -0.11, -0.05, 0.01], "600 K": [-0.42, -0.31, -0.19, -0.06], "900 K": [-0.7, -0.52, -0.34, -0.16]}, "conductivity_mass_in_electron_masses": {"300 K": [4.3, 4.3, 4.4, 5.2], "600 K": [9.2, 9.2, 9.3, 9.8], "900 K": [13, 13, 13, 14]}, "seebeck_mass_in_electron_masses": {"300 K": [8.2, 8.2, 8.2, 8.6], "600 K": [10, 10, 10, 10], "900 K": [11, 11, 11, 11]}, "highest_power_factor_over_relaxation_time_1e10_W_per_m_K2_s": {"300 K": 19, "600 K": 25, "900 K": 26}, "doping_at_that_power_factor_per_cm3": {"300 K": 1e+21, "600 K": 1e+21, "900 K": 1e+21}, "seebeck_coefficient_at_that_power_factor_microvolt_per_K": {"300 K": 187, "600 K": 293, "900 K": 351}, "gap_of_these_bands_eV": 9.06}, "structure": {"cell": {"a": 9.046, "c": 5.725}, "sites": [["Sr", "8h", 0.2021, 0.3993, 0], ["Ca", "2a", 0, 0, 0], ["F", "4d", 0, 0.5, 0.25], ["F", "16i", 0.0975, 0.194, 0.2422]], "relaxed_in": "r²SCAN", "starting_structure": "a calculated one from the Alexandria database"}, "ground_state": {"method": "r²SCAN", "program": "dft", "energy_above_hull_meV_per_atom": 8, "magnetic_order": "none"}, "notes_on_the_results": {"notes": ["The bands are r²SCAN's, corrected by a fit to HSE06's own levels at 36 k-points. Near the edges the fit misses a point that is left out of it by about 3 meV, on average.", "The bands have a gap of 9.06 eV, against a gap of 7.64 eV in r²SCAN with spin–orbit coupling.", "Within 0.3 eV of their top, the valence bands have maxima at the zone-boundary point k = (1, 0, 0) (one valley), at the zone-boundary point k = (0.5, 0.5, 0) (2 valleys), at a point near k = (0.15, 0.46, 0) (4 valleys, 0.06 eV lower), at the zone-boundary point k = (0.5, 0.5, 0) (2 valleys, 0.08 eV lower) and further off at other points. Here k is in the reciprocal axes of the conventional cell. Valleys with a barrier of under 15 meV between them count as one.", "The highest power factor is sought among the dopings of 10¹⁷ to 10²¹ per cm³ that give the coefficient the carriers' own sign, and leave the Fermi level within 0.5 eV of the gap. At 300, 600 and 900 K it is still rising at one of those limits."]}, "run_times": {"this_property": ["r²SCAN+SOC single point with band energies, 4 runs (15 atoms, 45 k-points): from 8 s (bands at 6 k-points) to 31 s (bands at 93 k-points) on 16 vCPUs (AMD EPYC), summing to 69 s.", "Gaussian-process model of a hybrid's correction to the bands, 3 runs: 1 to 2 s each on 4 vCPUs (Intel Xeon), summing to 4 s.", "HSE06+SOC single point with band energies, 2 runs (15 atoms, 3×3×3 k-mesh, light settings): 60 s (bands at 18 k-points) and 61 s (bands at 12 k-points) on 16 vCPUs (AMD EPYC).", "BoltzTraP2, band interpolation and Boltzmann transport (15 atoms, 22 bands, 105 irreducible k-points): 7 s on 4 vCPUs (Intel Xeon).", "BoltzTraP2, band interpolation and search for valleys (15 atoms, 22 bands, 105 irreducible k-points): 4 s on 4 vCPUs (Intel Xeon).", "Together these used 52 vCPU-minutes."]}}